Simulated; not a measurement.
{"formula": "In2S3", "space_group": "R-3c", "property": "point defect", "of": {"defect": "interstitial H"}, "method": {"name": "r²SCAN supercell at one k-point, searched from several starting structures in PBEsol, corrected for its size, and set against HSE06's band edges", "program": "VASP 6.6.1, with our DFT code for the band edges and the permittivity, and pydefect 0.10.1 for the correction", "known_error": "Hydrogen's levels were 0.07 eV from measured ones on average in eight semiconductors; formation energies were 0.5 eV off for Schottky and Frenkel pairs, nearly all in halides, and a like calculation of neutral oxygen vacancies was 0.8 eV off."}, "notes": ["Charges from +1 to −1 were calculated, in a supercell of 50 atoms whose images lie 9.6 Å apart. There, at one mean-value k-point, away from Γ, VASP relaxed ten defect structures with PBEsol, and then, with r²SCAN, the best at each charge that the defect held. A relaxation stops, often at its first step in the second functional, once it is predicted to gain under 4 meV more in the first or 8 meV in the second, and that gain is counted. One that runs out of steps may have up to 50 meV left. The size correction (after Kumagai and Oba) uses a static permittivity of 17 to 22 by axis.", "Only the nearest neighbours are listed, so longer bonds may be left out.", "The remaining notes are on the crystal's structure and ground state.", "The measured crystal that matches it was made under high pressure, and may be only metastable at normal pressure.", "A real form can lie above another if it is made at high pressure or temperature. DFT can also misrank two forms, as r²SCAN puts rutile above anatase, and hcp Co above bcc."], "caution": "Some of these results are doubtful; see the notes after them.", "values": {"host_band_gap_eV": 1.39, "stable_charges": [1, 0], "transition_levels": [{"charges": "+1/0", "above_valence_band_eV": 1.39, "below_conduction_band_eV": 0.0, "kind": "shallow donor"}], "formation_energy_with_fermi_level_at_valence_band_top_eV": {"+1": -0.41, "0": 0.98}, "formation_energy_with_fermi_level_in_mid_gap_eV": 0.29, "growth_for_these_energies": {"favours_the_defect": "most", "chemical_potentials_from_elements_at_0_K_eV": {"H": -0.71}, "in_equilibrium_with": ["H₂ gas at 1000 K and 1 bar"]}}, "structure": {"cell": {"a": 6.6, "c": 17.729}, "sites": [["In", "12c", 0, 0, 0.1456], ["S", "18e", 0.2996, 0, 0.25]], "relaxed_in": "r²SCAN", "starting_structure": "a measured one from the Crystallography Open Database"}, "ground_state": {"method": "r²SCAN", "program": "our DFT code", "energy_above_hull_meV_per_atom": 21, "magnetic_order": "none"}, "notes_on_the_results": {"notes": ["Aligned by the mean electrostatic potential, HSE06's valence-band top lies 0.36 eV below r²SCAN's, and its conduction-band bottom 0.02 eV above r²SCAN's, whose gap is 1.01 eV with the supercell's settings. Unless it is said below, a deep level stays put while those edges move, so its depth changes by that edge's shift.", "The level (+1/0) is shallow: no deeper state of its electron was found by a search that began in PBEsol, and a hydrogen-like model with a calculated band mass of 0.12 free-electron masses binds it by under 0.01 eV.", "At a charge of +1, it has 1 S at 1.36 Å.", "With the Fermi level at the valence-band top, the formation energy is 4.36 eV at a charge of −1. By these runs that charge is never stable, and in a larger cell the defect may not keep it.", "H₂ is taken as no richer than at 1000 K and 1 bar, and all else is at 0 K. Steam and hydrogen's other gaseous compounds are counted only as solids at 0 K, so in a crystal that hydrogen reduces easily the true formation energy is higher. With the Fermi level less than 0.41 eV above the valence-band top its energy is below zero, so it would form until it had pushed the Fermi level back.", "The remaining notes are on the crystal's structure and ground state.", "The crystal lies 21 meV per atom above another structure of this formula, a measured one (COD 4000813) in space group I4_1/amd.", "At its size, the gap in r²SCAN is typically 20 to 40% too narrow, by our tests, and can be under half the real one."]}, "run_times": {"this_property": ["Our DFT code, r²SCAN single point (10 atoms, 50 k-points): 3 s on 4 vCPUs (AMD EPYC 9R45).", "Our DFT code, HSE06 single point with band energies (10 atoms, 4×4×4 k-mesh, bands at 2 k-points): 26 s on 16 vCPUs (AMD EPYC).", "Our DFT code, r²SCAN single point with band energies (10 atoms, 108 k-points, bands at 4 k-points): 4 s on 4 vCPUs (AMD EPYC 9R45).", "Our DFT code, r²SCAN DFPT Γ-point phonons, permittivity and Born charges with their ground state (10 atoms, 100 k-points, 8×8×8 k-mesh for the density and further k-points of its own for the field's response): 2.5 min on 4 vCPUs (Intel Xeon 6975P-C).", "pydefect, finite-size charge corrections, 13 runs: 2 to 3 s each on 4 vCPUs (AMD EPYC), summing to 30 s.", "Its runs, timed or not, include those on the perfect crystal, and any on an element, but not those behind its hull of competing phases."]}}